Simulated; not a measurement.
{"formula": "Pd3CuAg2", "space_group": "P-3m1", "property": "orbital make-up of the electronic states", "method": {"name": "r²SCAN, with Löwdin's projections of the states", "program": "our DFT code", "known_error": "In our tests on 61 crystals, our DFT code and VASP agreed within 0.05 eV on a centre and 1 point on a share nine times in ten, but another choice of orbitals often changes a share by 10 to 60% of itself, and typically moves a centre by 0.1 eV, or by 0.3 for an early metal's d and 0.7 for a metal's p."}, "notes": ["Our DFT code projects the states on free atoms' orbitals, made orthogonal by Löwdin's method, and our own script averages over energy, so counts and shares are approximate.", "A shell's centre is the mean energy of the middle 80% of its filled states, over all its element's atoms, and its marks are the means around their 10% and 90% points. Its count includes its share of the bonds, so a formally empty shell has one too.", "Energies are from the Fermi level, and states are counted down to −12 eV. A shell may have gaps between its marks, so its centre is a mean and needn't be a level. Weight in a distant band can pull a mark far out, and the centre too.", "Densities of states are of both spins, and are converged to about 5%, except beside narrow peaks and in dips. Those at the Fermi level are averaged over about 0.1 eV, so beside a steep edge they take in its tail.", "The rest of the states lies in shells that aren't named, such as most elements' outer s, or in no orbital, as between the atoms. Most metals' empty p shells aren't projected on, so their neighbours' counts and shares take in part of that weight."], "values": {"filled_shells": {"Pd 4d": {"electrons_per_atom": 9.4, "centre_eV": -2.33, "lower_mark_eV": -4.5, "upper_mark_eV": -0.7}, "Cu 3d": {"electrons_per_atom": 9.8, "centre_eV": -2.05, "lower_mark_eV": -3.6, "upper_mark_eV": -0.8}, "Ag 4d": {"electrons_per_atom": 9.9, "centre_eV": -4.49, "lower_mark_eV": -5.8, "upper_mark_eV": -2.5}}, "states_at_the_fermi_level_per_eV_per_atom": 0.46, "mean_states_per_eV_per_atom_in_ranges_from_the_fermi_level": {"−1.5 to 0 eV": 1.53, "−0.3 to 0 eV": 0.53, "0 to 0.3 eV": 0.33, "0 to 1.5 eV": 0.29}, "shares_at_the_fermi_level_percent": {"Pd 4d": 71, "Cu 3d": 5, "Ag 4d": 2, "the rest": 21}, "states_at_the_fermi_level_per_eV_per_atom_of_its_element": {"Pd 4d": 0.66, "Cu 3d": 0.13, "Ag 4d": 0.033}}, "structure": {"cell": {"a": 2.793, "c": 13.417}, "sites": [["Pd", "1a", 0, 0, 0], ["Pd", "2d", "1/3", "2/3", 0.348], ["Cu", "1b", 0, 0, 0.5], ["Ag", "2d", "1/3", "2/3", 0.8264]], "relaxed_in": "r²SCAN", "starting_structure": "a calculated one from the Open Quantum Materials Database"}, "ground_state": {"method": "r²SCAN", "program": "our DFT code", "energy_above_hull_meV_per_atom": 21, "magnetic_order": "none"}, "notes_on_the_results": {"notes": ["Within 1.5 eV of the Fermi level the density of states, per eV and atom and averaged over about 0.1 eV, is highest (2.26) at the lower end of that range. Within 1.5 eV of the Fermi level it is lowest (0.27) at +1.35 eV."]}, "run_times": {"this_property": ["Our DFT code, r²SCAN single point with density of states (6 atoms, 675 k-points, 3,645-point k-mesh for the density of states): 13 s on 16 vCPUs (AMD EPYC)."]}}